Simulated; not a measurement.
{"formula": "Sc4RuIn3", "space_group": "P4/mmm", "property": "electric field gradients and quadrupole couplings", "method": {"name": "r²SCAN", "program": "dft", "known_error": "In our tests on 74 crystals, none a known magnet or with a U, 83 quadrupole couplings lay typically 10% from the measured ones, but small ones can be far off, and in four salts with nearly degenerate d orbitals Fe's Mössbauer splittings were mostly 1.6 to 3 times too large."}, "notes": ["The gradients are for atoms at rest. Vzz is the tensor's principal value of largest size. A coupling is the size of eQVzz/h, for the isotope's tabulated quadrupole moment Q (Stone, IAEA, INDC(NDS)-0833, 2021). A site's number counts its element's sites in the structure's order.", "Spin–orbit coupling is left out, which can move the gradients at and beside In. In our tests it moved some heavy elements' by next to nothing, and Bi's in Bi₂Se₃ by over half.", "The gradients are those of the magnetic state, whose order, uneven filling of the orbitals or slight distortion can give a site a gradient or an asymmetry that the structure's symmetry forbids. Where it makes a site's atoms differ, the largest is given. An NQR line leaves out the hyperfine field of that order, which would split it.", "The remaining notes are on the crystal's structure and ground state.", "r²SCAN can give a metal moments that are too large, or that the real one lacks, and can choose the wrong order."], "caution": "Some of these results are doubtful; see the notes after them.", "structure": {"cell": {"a": 3.297, "c": 15.334}, "sites": [["Sc", "2g", 0, 0, 0.0979], ["Sc", "2g", 0, 0, 0.365], ["Ru", "1c", 0.5, 0.5, 0], ["In", "1d", 0.5, 0.5, 0.5], ["In", "2h", 0.5, 0.5, 0.2329]], "relaxed_in": "r²SCAN", "starting_structure": "a calculated one from the Alexandria database"}, "values": {"sites": {"Sc1": {"Vzz_1e21_V_per_m2": 1.41, "asymmetry": 0.0, "isotope": "45Sc", "quadrupole_coupling_size_MHz": 7.52, "highest_NQR_line_MHz": 1.61}, "Sc2": {"Vzz_1e21_V_per_m2": 1.24, "asymmetry": 0.0, "isotope": "45Sc", "quadrupole_coupling_size_MHz": 6.57, "highest_NQR_line_MHz": 1.41}, "Ru": {"Vzz_1e21_V_per_m2": 6.57, "asymmetry": 0.0, "isotope": "101Ru", "quadrupole_coupling_size_MHz": 73.1, "highest_NQR_line_MHz": 21.9}, "In1": {"Vzz_1e21_V_per_m2": -9.13, "asymmetry": 0.0, "Vzz_axis": "along c", "isotope": "115In", "quadrupole_coupling_size_MHz": 170, "highest_NQR_line_MHz": 28.4}, "In2": {"Vzz_1e21_V_per_m2": -4.7, "asymmetry": 0.0, "Vzz_axis": "along c", "isotope": "115In", "quadrupole_coupling_size_MHz": 87.7, "highest_NQR_line_MHz": 14.6}}}, "ground_state": {"method": "r²SCAN", "program": "dft", "energy_above_hull_meV_per_atom": 6, "magnetic_order": "antiferromagnetic"}, "notes_on_the_results": {"notes": ["By Löwdin's projections, In1's p orbital along the axis of Vzz holds 0.97 electrons, and the two across it 0.78 each on average; In2's p orbital along the axis of Vzz holds 0.95 electrons, and the two across it 0.80 each on average. These counts move charge from anions to cations, so they compare only between sites with like neighbours, and to about 0.03 electron. In our tests an imbalance of under 0.2 electron followed the gradient poorly.", "At Sc1, Sc2 and Ru, a coarser mesh of k-points may change the gradient by up to a quarter, or by 0.04 × 10²¹ V/m² where it is small."]}, "run_times": {"this_property": ["r²SCAN single point with electric field gradients, 2 runs (8 atoms, spin-polarised): 60 s (1,176 k-points) and 85 s (2,400 k-points) on 16 vCPUs (AMD EPYC).", "r²SCAN single point (8 atoms, 512 k-points, spin-polarised): 2.4 min on 4 vCPUs (AMD EPYC).", "Together these used 48 vCPU-minutes."]}}